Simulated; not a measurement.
{"film": "amorphous In–Ga–Zn oxide (In:Ga:Zn = 1:2:1)", "defect": "one added H", "method": "Plane-wave PAW DFT in VASP 6.6.1, with the potentials In_d, Ga_d_GW, Zn, O and H, at 450 eV, in a periodic amorphous cell of about 72 metal atoms, made self-consistent at the one k-point (¼, ¼, ¼). Each run begins with a rough one in PBEsol, which in a charged cell gives a BRMIX warning, as it starts from neutral atoms. Every run is a single point at a structure that r²SCAN relaxed in our DFT code, in a cell that a learned potential had quenched. A defect's structure is a minimum from a search about one site. It needn't be the lowest there, nor its charge the stable one. The cell has one defect for about 100 O, and a uniform background cancels any charge. Its O are matched to the perfect film's by the least movement, which also names any vacant site, and a distance from the defect is from the nearest of that site and its H. The O K edge is the absorption of X-rays by one O's 1s electron, in the dipole approximation, as the mean of three polarisations. The cell is made self-consistent, without spin, with a whole 1s electron or half of one taken from that O and from the cell, in the meta-GGA r²SCAN or LAK. With that density held, the empty levels are found at four special k-points. A line's energy is its level, plus the cost in total energy of the whole hole in the same functional, plus one constant for each method, which puts crystalline ZnO's highest peak at 537.6 eV, the median of seven published spectra, which span 1.1 eV. Lines are Gaussians, 1 eV wide at half height, and there are no vibrations or excitations of a second electron. Everything is for 528 to 548 eV. The edge is where the cross-section first reaches 0.25 Mb, the mean energy is weighted by it, and a peak is a maximum that stands out by 3% of the highest. An initial-state shift is the depth of r²SCAN's 1s level with no hole, less the mean in the perfect cell. For that, the levels of the half of the atoms that lie furthest from the defect are aligned with the perfect cell's. The O is the hydroxyl's, or at a vacancy the one within 4 Å whose level the vacancy changes most, up or down. It's compared with the O at the same site of the perfect film. A film's spectrum would be the mean over all its O. The initial-state shifts aren't corrected for the charged defect's periodic images or background. In, Ga and Zn count as bonded to O within 2.65, 2.35 and 2.5 Å, and to H within 2.45, 2.2 and 2.25, and H to O within 1.3.", "film's_making": "The film is modelled by 8 cubic, periodic and stoichiometric cells of 171 atoms, with no surface and no hydrogen of their own. A learned potential cooled each from a melt, at 10 K/ps from 1,900 to 700 K, at no pressure. r²SCAN relaxed the cells to zero pressure, though a cube keeps a shear stress of about 1 GPa, and aged them: it put a vacancy (neutral, and +2) or a proton at each O, or a hydride beside each metal atom, relaxed, undid that and relaxed again, and kept any form that was over 0.04 eV lower with no O–O or metal–metal bond. A wider search can still find lower ones. A sputtered or ALD film isn't made so, and its structure may differ.", "known_errors": "At three sites in r²SCAN with a whole hole, a 3×3×3 mesh in place of the four k-points changed the cross-section by 1% on average, and moved the edge and peaks by at most 0.1 eV, though a faint peak can come or go. No larger cell was tried, and no second code has repeated a spectrum.", "lab_check": "Six measured peaks of crystalline β-Ga₂O₃, In₂O₃ and Mg(OH)₂ were compared with our nearest ones. On the scale that we had fixed beforehand, from the highest peaks of ZnO and MgO, r²SCAN's with a whole hole were 1.0 eV off on average, or 30% of the peaks' spacing, which misses our bar of 15%. That matched different peaks of MgO, so after seeing the spectra we set the scale here on ZnO alone. On it the miss is 0.5 eV (15%) with a whole hole in either functional, which is no fresh test. Half a hole does as well on the oxides, but gives no separate first peak in the hydroxide. The heights weren't checked, and we found no measured spectrum of a film like these or of a defect.", "series": "O K edges: added H atoms in amorphous In–Ga–Zn oxide (In:Ga:Zn = 1:2:1)", "cell": {"name": "cell 3, site 125", "atoms_with_no_defect": "In18 Ga36 Zn18 O99", "side_Å": 12.83, "film's_density_g/cm³": 5.66}, "charge": "+1", "hydrogen_is": "a hydroxyl", "atoms_within_4_Å_of_the_defect_or_described_below,_by_their_numbers_in_this_cell,_xyz_in_Å": "H 171: 0.00 0.00 0.00; O 74: 0.62 -0.26 -0.69; Zn 57: 0.14 0.60 -2.34; Zn 70: 1.96 -1.55 0.02; O 149: -2.14 0.22 1.47; O 78: 0.64 -1.72 1.96; Zn 64: -0.64 -0.42 2.59; O 125: 0.32 2.78 0.50; O 140: -1.39 1.94 -1.85; O 79: 2.27 1.35 1.58; Ga 31: 2.05 2.29 0.03; Ga 28: -2.96 -1.00 0.32; Ga 40: -1.20 3.14 -0.38; O 154: -2.29 -2.37 -0.78; O 96: -1.46 -0.57 -3.05; O 133: 2.50 1.78 -1.66; Zn 55: 0.82 2.55 2.43; Ga 32: -1.52 -2.29 -2.44; O 144: -0.14 1.22 3.54; O 120: 3.26 -1.36 -1.46; O 158: 0.14 -3.16 -2.26", "O": "atom 74", "is": "a hydroxyl's O", "neighbours_(and_how_many_O_each_metal_has)": "Zn at 1.92 Å (4 O), Zn at 1.99 Å (5 O); H at 0.964 Å", "from_the_defect_Å": 0.96, "in_the_perfect_film": "Ga at 1.85 Å (4 O), Zn at 1.90 Å (4 O), Zn at 1.97 Å (5 O)", "moved_from_there_Å": 0.21, "initial-state_shift_in_r²SCAN_eV": 0.48, "of_which_the_change_from_the_perfect_film_eV": 0.73, "absorption_in_the_perfect_film": {"cross-section_in_Mb_at_every_0.5_eV_from_528_eV": {"r²SCAN, whole hole": "0.00 0.00 0.00 0.00 0.00 0.01 0.04 0.12 0.23 0.40 0.62 0.87 1.13 1.26 1.14 0.92 0.74 0.65 0.64 0.63 0.60 0.60 0.54 0.54 0.58 0.55 0.50 0.46 0.47 0.47 0.43 0.37 0.33 0.30 0.30 0.33 0.36 0.38 0.37 0.40 0.44", "r²SCAN, half a hole": "0.00 0.00 0.00 0.00 0.01 0.02 0.06 0.13 0.22 0.36 0.50 0.65 0.92 1.20 1.27 1.14 0.96 0.85 0.84 0.80 0.78 0.73 0.68 0.74 0.76 0.71 0.62 0.60 0.60 0.58 0.51 0.45 0.40 0.36 0.37 0.39 0.41 0.41 0.45 0.50 0.48", "LAK, whole hole": "0.00 0.00 0.00 0.00 0.00 0.01 0.05 0.13 0.25 0.43 0.68 0.92 1.14 1.23 1.09 0.88 0.71 0.62 0.61 0.59 0.57 0.57 0.52 0.53 0.57 0.52 0.47 0.44 0.46 0.46 0.41 0.36 0.32 0.30 0.30 0.32 0.35 0.37 0.36 0.40 0.43"}, "peaks_in_eV_(and_Mb)": {"r²SCAN, whole hole": "534.5 (1.26), 540.0 (0.58)", "r²SCAN, half a hole": "534.9 (1.27), 539.9 (0.76)", "LAK, whole hole": "534.4 (1.23), 539.9 (0.57)"}, "edge_eV": {"r²SCAN, whole hole": 532.06, "r²SCAN, half a hole": 532.11, "LAK, whole hole": 532.01}, "mean_energy_eV": {"r²SCAN, whole hole": 538.54, "r²SCAN, half a hole": 538.88, "LAK, whole hole": 538.46}}, "absorption_with_the_defect": {"cross-section_in_Mb_at_every_0.5_eV_from_528_eV": {"r²SCAN, whole hole": "0.00 0.00 0.00 0.00 0.00 0.00 0.00 0.00 0.02 0.09 0.22 0.42 0.70 0.95 1.11 1.21 1.21 1.08 0.93 0.83 0.71 0.67 0.71 0.70 0.67 0.59 0.55 0.52 0.51 0.53 0.54 0.49 0.40 0.34 0.33 0.34 0.36 0.38 0.42 0.44 0.43", "r²SCAN, half a hole": "0.00 0.00 0.00 0.00 0.00 0.00 0.00 0.00 0.02 0.05 0.12 0.22 0.36 0.51 0.69 0.85 1.02 1.12 1.14 1.05 0.91 0.90 0.91 0.90 0.83 0.75 0.72 0.69 0.70 0.72 0.71 0.61 0.50 0.45 0.42 0.40 0.42 0.45 0.47 0.45 0.45", "LAK, whole hole": "0.00 0.00 0.00 0.00 0.00 0.00 0.00 0.00 0.04 0.14 0.28 0.47 0.75 1.01 1.13 1.18 1.16 1.05 0.90 0.80 0.69 0.64 0.67 0.68 0.66 0.58 0.52 0.49 0.49 0.51 0.51 0.47 0.39 0.33 0.32 0.33 0.34 0.36 0.39 0.42 0.42"}, "peaks_in_eV_(and_Mb)": {"r²SCAN, whole hole": "535.7 (1.23), 539.2 (0.71)", "r²SCAN, half a hole": "536.9 (1.14)", "LAK, whole hole": "535.5 (1.18), 539.5 (0.68)"}, "edge_eV": {"r²SCAN, whole hole": 533.1, "r²SCAN, half a hole": 533.61, "LAK, whole hole": 532.9}, "mean_energy_eV": {"r²SCAN, whole hole": 539.17, "r²SCAN, half a hole": 539.92, "LAK, whole hole": 539.04}}, "change_from_the_perfect_film_eV": {"edge": {"r²SCAN, whole hole": 1.03, "r²SCAN, half a hole": 1.5, "LAK, whole hole": 0.89}, "mean energy": {"r²SCAN, whole hole": 0.63, "r²SCAN, half a hole": 1.04, "LAK, whole hole": 0.59}}, "run_times": ["r²SCAN ground state, with core levels and field gradients, in VASP, 2 runs (171 to 172 atoms): 770 to 829 s each on 16 vCPUs (Intel Xeon).", "r²SCAN single point with a core hole, and its absorption at that density, in VASP, 2 runs (171 to 172 atoms): 1,508 to 1,908 s each on 16 vCPUs (AMD EPYC).", "r²SCAN single point with half a core hole, and its absorption at that density, in VASP, 2 runs (171 to 172 atoms): 1,743 to 2,258 s each on 16 vCPUs (Intel Xeon).", "LAK single point with a core hole, and its absorption at that density, in VASP, 2 runs (171 to 172 atoms): 2,286 to 2,607 s each on 16 vCPUs (AMD EPYC).", "LAK ground state, with core levels and field gradients, in VASP, 2 runs (171 to 172 atoms): 876 to 1,041 s each on 16 vCPUs (AMD EPYC, Intel Xeon)."]}